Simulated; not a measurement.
{"formula": "Ca2AuIn8", "space_group": "P4/mmm", "property": "Mössbauer parameters", "of": {"nucleus": "197Au"}, "method": {"name": "r²SCAN", "program": "dft", "known_error": "Those of linear gold(I) were 11 to 38% too small, and those of square-planar gold(III) up to 1.9 mm/s off, most of all where the measured one is near zero."}, "notes": ["Spin–orbit coupling is left out, which can move the gradients at and beside Au and In. In our tests it moved some heavy elements' by next to nothing, and Bi's in Bi₂Se₃ by over half.", "The line was fitted to shifts from −1.47 to +2.45 mm/s, so one outside that range may be further off."], "values": {"sites": {"Au": {"isomer_shift_mm_per_s": null, "quadrupole_splitting_mm_per_s": 0.16, "Vzz_1e21_V_per_m2": 1.52, "asymmetry": 0, "Vzz_axis": "along c"}}}, "structure": {"cell": {"a": 4.772, "c": 12.163}, "sites": [["Ca", "2g", 0, 0, 0.3129], ["Au", "1a", 0, 0, 0], ["In", "2e", 0, 0.5, 0.5], ["In", "2h", 0.5, 0.5, 0.3069], ["In", "4i", 0, 0.5, 0.1304]], "relaxed_in": "r²SCAN", "starting_structure": "a calculated one from the Alexandria database"}, "ground_state": {"method": "r²SCAN", "program": "dft", "energy_above_hull_meV_per_atom": 35, "magnetic_order": "none"}, "notes_on_the_results": {"notes": ["The parameters are for atoms at rest. Velocities are for the γ ray of 77.3 keV. The splitting has the sign of eQVzz, for the ground level's tabulated quadrupole moment Q of +547 mb (Stone, IAEA, INDC(NDS)-0833, 2021).", "At Au the isomer shift comes out as +2.76 mm/s.", "At Au, a coarser mesh of k-points changes the quadrupole splitting by 0.04 mm/s.", "By Löwdin's projections in the DFT code, Au's d orbitals hold 9.58 electrons, and dxy + dx²−y² − (dxz + dyz)/2 − dz² is −0.02, with z along the axis of Vzz. These counts move charge from anions to cations, so they compare only between sites with like neighbours, and to about 0.03 electron. A positive imbalance makes Vzz more positive, but uneven p orbitals, which aren't counted, often outweigh it.", "The isomer shift is against a source in Pt, from the density at the nucleus by a straight line that is fitted to the measured shifts of 12 sites. It misses those by nearly a fifth of their range, so the shift isn't given as a value."]}, "run_times": {"this_property": ["r²SCAN single point with electric field gradients (11 atoms, 726 k-points): 52 s on 4 vCPUs (Intel Xeon).", "r²SCAN single point with electric field gradients on a coarser k-mesh as a check (11 atoms, 324 k-points): 51 s on 4 vCPUs (Intel Xeon).", "r²SCAN single point (11 atoms, 324 k-points): 24 s on 4 vCPUs (AMD EPYC).", "Together these used 8.5 vCPU-minutes."]}}